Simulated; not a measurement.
{"formula": "LaAg(CO3)2", "space_group": "C2/c", "property": "infrared spectrum", "method": {"name": "r²SCAN, from the harmonic vibrations at Γ and the Born charges", "program": "dft", "known_error": "In our tests of r²SCAN on 200 measured infrared and Raman lines of 41 crystals, half of the frequencies were within 1.6% and nine in ten within 7%, soft ones worst, but no intensity was compared with a measurement."}, "notes": ["By symmetry, the optical modes are 14Ag + 16Bg, seen in Raman spectra alone; and 13Au + 14Bu, seen in infrared spectra alone.", "Only a few kinds of bond are examined in naming a mode's motion, so it may also stretch others.", "The lines are at their harmonic, transverse frequencies. Stability away from Γ wasn't calculated. Intensities are areas, averaged over directions and for a mole of the formula as it's written. A relative one has the largest as 100, and is null where symmetry forbids the line. Brackets give the direction of the field that is absorbed. Only the main shares of the kinetic energy are given.", "The remaining notes are on the crystal's structure and ground state.", "r²SCAN puts Cu's and Ag's filled d levels too high, so such a compound's gap is typically 0.8 to 1.5 eV too narrow, and can close."], "caution": "Some of these results are doubtful; see the notes after them.", "values": {"infrared_active_lines": 27, "strongest_line_cm-1": 1363, "its_intensity_km_per_mol": 2956, "total_intensity_km_per_mol": 8493, "highest_polar_longitudinal_frequency_cm-1": 1596, "lines": [{"frequency_cm-1": 38, "symmetry": "Au (∥ b)", "relative_intensity": 0, "raman_active": false, "kinetic_energy": "Ag 46%, La 26%, O 25%"}, {"frequency_cm-1": 47, "symmetry": "Bg", "relative_intensity": null, "raman_active": true, "kinetic_energy": "Ag 77%"}, {"frequency_cm-1": 50, "symmetry": "Ag", "relative_intensity": null, "raman_active": true, "kinetic_energy": "Ag 98%"}, {"frequency_cm-1": 55, "symmetry": "Bu (⊥ b)", "relative_intensity": 0, "raman_active": false, "kinetic_energy": "Ag 64%, La 23%"}, {"frequency_cm-1": 67, "symmetry": "Bg", "relative_intensity": null, "raman_active": true, "kinetic_energy": "La 55%, Ag 23%, O 19%"}, {"frequency_cm-1": 73, "symmetry": "Ag", "relative_intensity": null, "raman_active": true, "kinetic_energy": "La 75%, O 21%"}, {"frequency_cm-1": 87, "symmetry": "Au (∥ b)", "relative_intensity": 2, "raman_active": false, "kinetic_energy": "O 64%, Ag 23%", "motion": "shifts CO₃ groups"}, {"frequency_cm-1": 90, "symmetry": "Bg", "relative_intensity": null, "raman_active": true, "kinetic_energy": "O 60%, Ag 30%"}, {"frequency_cm-1": 100, "symmetry": "Bu (⊥ b)", "relative_intensity": 1, "raman_active": false, "kinetic_energy": "O 75%, La 16%"}, {"frequency_cm-1": 108, "symmetry": "Ag", "relative_intensity": null, "raman_active": true, "kinetic_energy": "O 88%", "motion": "shifts CO₃ groups"}, {"frequency_cm-1": 114, "symmetry": "Bg", "relative_intensity": null, "raman_active": true, "kinetic_energy": "Ag 39%, O 36%, La 25%"}, {"frequency_cm-1": 114, "symmetry": "Bu (⊥ b)", "relative_intensity": 3, "raman_active": false, "kinetic_energy": "O 72%"}, {"frequency_cm-1": 128, "symmetry": "Bg", "relative_intensity": null, "raman_active": true, "kinetic_energy": "O 69%"}, {"frequency_cm-1": 131, "symmetry": "Au (∥ b)", "relative_intensity": 0, "raman_active": false, "kinetic_energy": "O 92%"}, {"frequency_cm-1": 135, "symmetry": "Bu (⊥ b)", "relative_intensity": 2, "raman_active": false, "kinetic_energy": "O 75%, La 16%", "motion": "turns CO₃ groups"}, {"frequency_cm-1": 138, "symmetry": "Bg", "relative_intensity": null, "raman_active": true, "kinetic_energy": "La 56%, O 38%"}, {"frequency_cm-1": 139, "symmetry": "Ag", "relative_intensity": null, "raman_active": true, "kinetic_energy": "O 82%, C 17%", "motion": "shifts CO₃ groups"}, {"frequency_cm-1": 141, "symmetry": "Bu (⊥ b)", "relative_intensity": 0, "raman_active": false, "kinetic_energy": "O 57%, Ag 30%"}, {"frequency_cm-1": 153, "symmetry": "Ag", "relative_intensity": null, "raman_active": true, "kinetic_energy": "O 97%", "motion": "turns CO₃ groups"}, {"frequency_cm-1": 173, "symmetry": "Bg", "relative_intensity": null, "raman_active": true, "kinetic_energy": "O 93%", "motion": "turns CO₃ groups"}, {"frequency_cm-1": 175, "symmetry": "Bu (⊥ b)", "relative_intensity": 4, "raman_active": false, "kinetic_energy": "O 64%, La 25%"}, {"frequency_cm-1": 180, "symmetry": "Au (∥ b)", "relative_intensity": 0, "raman_active": false, "kinetic_energy": "O 94%", "motion": "turns CO₃ groups"}, {"frequency_cm-1": 184, "symmetry": "Ag", "relative_intensity": null, "raman_active": true, "kinetic_energy": "O 93%", "motion": "turns CO₃ groups"}, {"frequency_cm-1": 194, "symmetry": "Bg", "relative_intensity": null, "raman_active": true, "kinetic_energy": "O 78%, La 18%", "motion": "turns CO₃ groups"}, {"frequency_cm-1": 200, "symmetry": "Au (∥ b)", "relative_intensity": 5, "raman_active": false, "kinetic_energy": "O 76%, La 20%", "motion": "turns CO₃ groups"}, {"frequency_cm-1": 231, "symmetry": "Bg", "relative_intensity": null, "raman_active": true, "kinetic_energy": "O 66%, La 23%", "motion": "shifts CO₃ groups"}, {"frequency_cm-1": 242, "symmetry": "Bu (⊥ b)", "relative_intensity": 15, "raman_active": false, "kinetic_energy": "O 64%, La 22%", "motion": "shifts CO₃ groups"}, {"frequency_cm-1": 245, "symmetry": "Au (∥ b)", "relative_intensity": 7, "raman_active": false, "kinetic_energy": "O 77%", "motion": "shifts CO₃ groups"}, {"frequency_cm-1": 246, "symmetry": "Ag", "relative_intensity": null, "raman_active": true, "kinetic_energy": "O 71%, La 18%", "motion": "shifts CO₃ groups"}, {"frequency_cm-1": 285, "symmetry": "Au (∥ b)", "relative_intensity": 0, "raman_active": false, "kinetic_energy": "O 88%"}, {"frequency_cm-1": 305, "symmetry": "Ag", "relative_intensity": null, "raman_active": true, "kinetic_energy": "O 89%"}, {"frequency_cm-1": 313, "symmetry": "Bu (⊥ b)", "relative_intensity": 10, "raman_active": false, "kinetic_energy": "O 71%, Ag 17%", "motion": "stretches Ag–O"}, {"frequency_cm-1": 316, "symmetry": "Bg", "relative_intensity": null, "raman_active": true, "kinetic_energy": "O 70%, Ag 17%", "motion": "stretches Ag–O"}, {"frequency_cm-1": 666, "symmetry": "Au (∥ b)", "relative_intensity": 0, "raman_active": false, "kinetic_energy": "O 93%", "motion": "bends CO₃ groups"}, {"frequency_cm-1": 670, "symmetry": "Bu (⊥ b)", "relative_intensity": 0, "raman_active": false, "kinetic_energy": "O 92%", "motion": "bends CO₃ groups"}, {"frequency_cm-1": 672, "symmetry": "Bg", "relative_intensity": null, "raman_active": true, "kinetic_energy": "O 93%", "motion": "bends CO₃ groups"}, {"frequency_cm-1": 676, "symmetry": "Ag", "relative_intensity": null, "raman_active": true, "kinetic_energy": "O 92%", "motion": "bends CO₃ groups"}, {"frequency_cm-1": 756, "symmetry": "Bu (⊥ b)", "relative_intensity": 0, "raman_active": false, "kinetic_energy": "O 92%", "motion": "bends CO₃ groups"}, {"frequency_cm-1": 756, "symmetry": "Ag", "relative_intensity": null, "raman_active": true, "kinetic_energy": "O 92%", "motion": "bends CO₃ groups"}, {"frequency_cm-1": 756, "symmetry": "Bg", "relative_intensity": null, "raman_active": true, "kinetic_energy": "O 92%", "motion": "bends CO₃ groups"}, {"frequency_cm-1": 769, "symmetry": "Au (∥ b)", "relative_intensity": 0, "raman_active": false, "kinetic_energy": "O 91%", "motion": "bends CO₃ groups"}, {"frequency_cm-1": 818, "symmetry": "Au (∥ b)", "relative_intensity": 3, "raman_active": false, "kinetic_energy": "C 80%, O 20%", "motion": "bends CO₃ groups"}, {"frequency_cm-1": 822, "symmetry": "Bu (⊥ b)", "relative_intensity": 2, "raman_active": false, "kinetic_energy": "C 79%, O 21%", "motion": "bends CO₃ groups"}, {"frequency_cm-1": 822, "symmetry": "Ag", "relative_intensity": null, "raman_active": true, "kinetic_energy": "C 80%, O 20%", "motion": "bends CO₃ groups"}, {"frequency_cm-1": 825, "symmetry": "Bg", "relative_intensity": null, "raman_active": true, "kinetic_energy": "C 79%, O 21%", "motion": "bends CO₃ groups"}, {"frequency_cm-1": 1102, "symmetry": "Au (∥ b)", "relative_intensity": 0, "raman_active": false, "kinetic_energy": "O 99%", "motion": "stretches C–O symmetrically"}, {"frequency_cm-1": 1104, "symmetry": "Bu (⊥ b)", "relative_intensity": 0, "raman_active": false, "kinetic_energy": "O 99%", "motion": "stretches C–O symmetrically"}, {"frequency_cm-1": 1105, "symmetry": "Bg", "relative_intensity": null, "raman_active": true, "kinetic_energy": "O 99%", "motion": "stretches C–O symmetrically"}, {"frequency_cm-1": 1108, "symmetry": "Ag", "relative_intensity": null, "raman_active": true, "kinetic_energy": "O 99%", "motion": "stretches C–O symmetrically"}, {"frequency_cm-1": 1363, "symmetry": "Bu (⊥ b)", "relative_intensity": 100, "raman_active": false, "kinetic_energy": "C 73%, O 27%", "motion": "stretches C–O antisymmetrically"}, {"frequency_cm-1": 1389, "symmetry": "Ag", "relative_intensity": null, "raman_active": true, "kinetic_energy": "C 72%, O 28%", "motion": "stretches C–O antisymmetrically"}, {"frequency_cm-1": 1398, "symmetry": "Au (∥ b)", "relative_intensity": 1, "raman_active": false, "kinetic_energy": "C 72%, O 28%", "motion": "stretches C–O antisymmetrically"}, {"frequency_cm-1": 1411, "symmetry": "Bg", "relative_intensity": null, "raman_active": true, "kinetic_energy": "C 72%, O 28%", "motion": "stretches C–O antisymmetrically"}, {"frequency_cm-1": 1475, "symmetry": "Ag", "relative_intensity": null, "raman_active": true, "kinetic_energy": "C 73%, O 27%", "motion": "stretches C–O antisymmetrically"}, {"frequency_cm-1": 1486, "symmetry": "Bu (⊥ b)", "relative_intensity": 94, "raman_active": false, "kinetic_energy": "C 74%, O 26%", "motion": "stretches C–O antisymmetrically"}, {"frequency_cm-1": 1507, "symmetry": "Bg", "relative_intensity": null, "raman_active": true, "kinetic_energy": "C 73%, O 27%", "motion": "stretches C–O antisymmetrically"}, {"frequency_cm-1": 1521, "symmetry": "Au (∥ b)", "relative_intensity": 34, "raman_active": false, "kinetic_energy": "C 73%, O 27%", "motion": "stretches C–O antisymmetrically"}]}, "structure": {"cell": {"a": 10.209, "b": 8.422, "c": 7.611, "beta": 122.92}, "sites": [["Ag", "4e", 0, 0.0685, 0.25], ["La", "4e", 0, 0.5995, 0.25], ["C", "8f", 0.2433, 0.3719, 0.2931], ["O", "8f", 0.1013, 0.3781, 0.1309], ["O", "8f", 0.151, 0.1992, 0.7146], ["O", "8f", 0.2312, 0.0546, 0.5424]], "relaxed_in": "r²SCAN", "starting_structure": "a calculated one from the Alexandria database"}, "ground_state": {"method": "r²SCAN", "program": "dft", "energy_above_hull_meV_per_atom": 34, "magnetic_order": "none"}, "notes_on_the_results": {"notes": ["The second strongest line, at 1486 cm⁻¹, is 94% as strong as the strongest, so a small error could make them change places.", "The Born charges, as means over directions and each element's atoms, are 1.19 for Ag, 4.37 for La, 2.38 for C and −1.72 for O. A line's dipole needn't follow from the mean Born charges, since their principal values run from 0.92 to 1.61 for Ag, from 0.39 to 3.68 for C and from −3.60 to −0.56 for O."]}, "run_times": {"this_property": ["r²SCAN DFPT Γ-point phonons, permittivity and Born charges with their ground state (20 atoms, 36 k-points, further k-points of its own for the field's response): 42 s on 16 vCPUs (AMD EPYC)."]}}